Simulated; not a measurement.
{"material": "amorphous SiO₂/largely crystalline HfO₂ with an oxide layer of 50% Al and 50% Eu", "family": "dipole layers between amorphous silica and largely crystalline hafnia", "design": {"dopant": "Eu", "codopant": "Al", "share": 50}, "added_cations_1e14_per_cm2": {"Al": 3.63, "Eu": 3.63}, "method": "Learned potentials made this structure. NEP89 quenched the two films, and PET-MAD relaxed them, and then, with every mass set to 25 u, melted the middle of the stack at 5000 K, held it at 3200 K for 4.5 ps, cooled it to 1400 K in 9 ps and then to 100 K, and relaxed it. r²SCAN in VASP at 420 eV (PAW, Γ point, dipole correction) then relaxed it for up to 12 steps, towards 0.12 eV/Å. Atoms tagged 0 stayed where the potentials put them, and those tagged 2 moved as one body. A threshold shift is the vacuum step of a blank, which is the same stack with a layer of HfO₂, less this stack's. The learned potential is poor for open 4f shells, so it melted Y in place of Eu, and only the DFT relaxation tells the two apart. There Eu is trivalent, with its 4f electrons held in the core, so their levels are left out of the gap. Our DFT code has no PAW file of Eu, Gd or Yb with 4f in the core, so VASP calculated these cells. The undoped ones are our DFT code's.", "check_against_measurements": "This method missed its check: for six elements, differences between mean shifts were 0.32 V off, where 0.25 was allowed and predicting no change gives 0.44. That supports a large change's direction, and not its size. The other quantities are unchecked. Measured with Al alone, in other stacks: +40 mV for each 10¹⁴/cm² (Suarez-Segovia et al., IEEE Electron Device Letters), and +0.12 V for 0.56 nm of its oxide (Zheng et al., IEEE Transactions on Electron Devices, 2022). No measured shift was compared for Eu.", "limits": "There is no silicon channel, gate metal or fixed charge, and the layer was put at the interface by hand. The potentials have no explicit long-range electrostatics. PET-MAD's energies favour large dipoles more than r²SCAN's do, so it probably exaggerates differences between layers. The slab's free faces can set its gap. The melt's height is fixed by an assumed volume for each oxide, which the added thickness mostly repeats.", "note": "This is one small glass. Its step scatters from glass to glass by 0.6 to 1.2 V, depending on the layer, so only the mean of many is a prediction. A state's shares are of its weight inside VASP's PAW spheres, and another division would give other shares.", "zero_of_the_shifts": "The blank only adds HfO₂ to HfO₂, which should shift nothing, yet its vacuum step lies 0.26 ± 0.05 V from that of the stack with no layer, for an unknown cause. So the zero of these shifts is unsure by about that much, and those from the blank were mostly more negative than the measured ones. This layer's mean shift is negative from the blank and positive from the stack with no layer, so the calculation doesn't show which way it moves a threshold.", "threshold_shift_of_all_cells_V": {"mean": -0.202, "standard_error": 0.072, "cells": 128, "mean_from_the_stack_with_no_layer": 0.062}, "r2SCAN": {"vacuum_step_hafnia_less_silica_eV": -1.892, "slab_gap_eV": 4.113, "highest_filled_state_shares": {"O": 0.95, "Si": 0.0, "Hf": 0.0, "Eu": 0.04, "Al": 0.01}, "lowest_empty_state_shares": {"O": 0.14, "Si": 0.0, "Hf": 0.86, "Eu": 0.0, "Al": 0.0}, "threshold_shift_V": 0.477, "largest_force_left_eV_per_angstrom": 0.097, "dopants": {"Al": {"effective_coordination_number": 4.13, "oxygen_bond_angstrom": 1.781, "share_of_its_oxygens_on_Si": 0.53, "share_of_its_oxygens_on_Hf": 0.33}, "Eu": {"effective_coordination_number": 5.12, "oxygen_bond_angstrom": 2.283, "share_of_its_oxygens_on_Si": 0.4, "share_of_its_oxygens_on_Hf": 0.65}}, "Si_O_Si_bridges": 42, "oxygens_on_one_Si": 12, "O_O_bonds": 0}, "structure_from_the_learned_potentials": {"cell_angstrom": [10.5, 10.5, 29.0], "elements": "O O O O O Si Si O Si Si Si O Si Si O O O Si O Si Si O O Si Si Si O O O O O Si O O O O O O O O Si O O O Si O O O O O O O O Si O O O Si Si O Si Si Si O Si O Si O O O O O Hf O O O Hf O Hf O O O O O O O Hf O O O Hf Hf O O O O Hf O O O O O O Hf Hf O Hf O Hf O O Hf O O Hf Hf O O Hf O Hf O Hf O Hf O Hf O O Hf O Hf O O Hf O O O O O O O Hf Hf O O O O O Eu Al O Eu Al O O O Al O Eu O O Al Eu", "tags": "10101100000011110010110100110001001100111010000101011100101101001011011021122222121211221221222121211111111222211122211221121112221212122121121111111111111111111111", "positions_angstrom": [[2.676, 7.875, 11.067], [6.463, 9.793, 5.441], [8.375, 9.438, 12.4], [7.145, 3.904, 5.822], [3.82, 4.03, 14.079], [9.177, 0.935, 9.122], [5.062, 9.721, 6.279], [4.737, 3.018, 6.365], [2.286, 0.317, 6.359], [1.471, 7.931, 7.628], [6.609, 5.971, 8.714], [3.157, 4.156, 8.095], [2.302, 6.393, 11.662], [6.932, 6.04, 11.966], [1.161, 8.362, 9.185], [0.779, 6.239, 12.139], [5.326, 6.929, 8.34], [5.747, 4.28, 6.557], [1.638, 6.018, 19.149], [3.699, 2.698, 7.555], [1.895, 9.125, 10.409], [4.311, 1.357, 11.362], [3.79, 0.089, 5.723], [4.495, 0.364, 12.618], [8.681, 3.822, 6.39], [6.807, 9.943, 8.709], [9.611, 10.262, 10.106], [5.887, 10.099, 12.444], [4.597, 8.189, 6.17], [6.177, 4.528, 8.108], [0.676, 4.201, 8.734], [3.481, 1.455, 9.985], [8.748, 3.639, 8.01], [8.982, 10.395, 5.502], [10.295, 3.871, 13.386], [6.814, 5.839, 10.336], [1.889, 9.407, 7.071], [8.011, 6.479, 7.994], [9.667, 2.26, 9.914], [7.544, 0.888, 8.958], [2.161, 4.12, 9.396], [4.516, 2.015, 8.774], [5.803, 5.234, 12.815], [9.978, 0.842, 7.718], [9.97, 1.032, 6.102], [5.452, 10.163, 7.818], [8.366, 7.775, 5.679], [2.353, 2.633, 10.09], [2.732, 6.909, 7.376], [0.942, 9.678, 11.788], [0.962, 0.732, 5.495], [3.308, 9.757, 12.785], [2.725, 10.455, 9.9], [1.776, 9.932, 13.275], [9.45, 2.54, 5.743], [2.49, 1.681, 7.232], [3.36, 6.327, 12.924], [7.912, 9.303, 6.02], [6.931, 9.086, 11.754], [6.702, 9.18, 10.127], [9.066, 6.73, 6.734], [4.474, 5.424, 13.737], [4.341, 6.862, 7.03], [4.889, 5.607, 6.125], [5.017, 0.69, 15.437], [9.337, 5.275, 6.052], [9.718, 3.764, 9.312], [1.431, 0.862, 13.837], [0.046, 7.358, 7.064], [2.546, 5.268, 10.476], [9.422, 4.734, 10.523], [7.828, 9.237, 7.654], [9.592, 9.427, 22.019], [1.573, 9.154, 19.37], [4.472, 4.27, 17.873], [0.205, 0.677, 21.739], [6.924, 7.677, 23.11], [5.772, 2.427, 23.549], [4.333, 2.425, 22.029], [2.964, 9.419, 23.491], [9.392, 9.599, 19.776], [0.52, 5.928, 23.555], [4.107, 5.971, 19.96], [5.773, 5.93, 23.549], [4.069, 7.633, 17.769], [1.184, 2.672, 15.636], [6.924, 4.178, 23.115], [2.963, 5.922, 23.503], [6.894, 9.304, 19.588], [0.206, 4.175, 21.742], [9.589, 2.427, 22.022], [2.896, 7.578, 19.443], [2.927, 0.676, 21.544], [5.453, 4.175, 21.733], [2.964, 2.418, 23.508], [6.469, 0.623, 17.979], [9.591, 5.927, 22.018], [9.411, 2.422, 19.836], [0.52, 2.424, 23.559], [9.755, 9.432, 15.92], [9.315, 2.403, 15.457], [4.742, 6.246, 15.203], [4.669, 2.063, 16.303], [5.208, 2.228, 18.244], [0.464, 6.034, 17.439], [1.707, 3.471, 18.143], [10.455, 9.529, 17.991], [5.454, 7.673, 21.724], [4.335, 5.923, 22.028], [2.93, 7.663, 21.543], [8.211, 2.431, 23.487], [8.001, 7.536, 19.291], [4.017, 0.533, 18.217], [4.117, 9.295, 19.902], [1.672, 7.672, 23.128], [1.671, 4.172, 23.135], [8.18, 4.177, 21.53], [1.165, 0.813, 18.116], [5.824, 5.944, 17.229], [8.18, 0.681, 21.53], [6.921, 0.678, 23.112], [9.314, 5.904, 19.968], [2.592, 0.41, 19.476], [8.211, 9.428, 23.48], [2.983, 4.346, 19.39], [3.871, 2.47, 19.852], [8.012, 0.718, 19.348], [2.928, 4.165, 21.551], [0.521, 9.425, 23.556], [4.337, 9.424, 22.021], [9.654, 4.321, 17.606], [1.673, 0.673, 23.13], [1.448, 8.65, 14.259], [0.208, 7.678, 21.734], [8.384, 4.194, 19.388], [5.773, 9.427, 23.542], [8.212, 5.931, 23.482], [1.254, 8.1, 16.893], [8.182, 7.675, 21.527], [7.039, 4.954, 16.178], [6.979, 5.691, 18.948], [5.451, 0.677, 21.727], [0.08, 2.412, 17.29], [5.405, 9.365, 18.164], [4.421, 1.151, 14.001], [6.574, 7.595, 12.213], [9.579, 7.6, 18.069], [9.598, 1.148, 13.062], [4.462, 9.741, 16.029], [8.806, 4.67, 14.995], [0.222, 2.26, 14.061], [2.102, 5.729, 16.346], [3.024, 3.726, 15.972], [9.698, 10.428, 11.809], [9.2, 0.762, 17.696], [8.337, 5.643, 12.748], [6.915, 2.73, 19.222], [0.181, 8.076, 15.399], [6.665, 7.794, 17.558], [8.547, 0.407, 14.898], [10.029, 6.442, 15.54], [6.578, 0.501, 15.265], [9.958, 5.084, 12.128], [3.206, 7.777, 15.718]]}, "structure_after_r2SCAN": {"cell_angstrom": [10.5, 10.5, 29.0], "elements": "O O O O O Si Si O Si Si Si O Si Si O O O Si O Si Si O O Si Si Si O O O O O Si O O O O O O O O Si O O O Si O O O O O O O O Si O O O Si Si O Si Si Si O Si O Si O O O O O Hf O O O Hf O Hf O O O O O O O Hf O O O Hf Hf O O O O Hf O O O O O O Hf Hf O Hf O Hf O O Hf O O Hf Hf O O Hf O Hf O Hf O Hf O Hf O O Hf O Hf O O Hf O O O O O O O Hf Hf O O O O O Eu Al O Eu Al O O O Al O Eu O O Al Eu", "tags": "10101100000011110010110100110001001100111010000101011100101101001011011021122222121211221221222121211111111222211122211221121112221212122121121111111111111111111111", "positions_angstrom": [[2.72, 7.886, 10.963], [6.463, 9.793, 5.441], [8.368, 9.466, 12.37], [7.145, 3.904, 5.822], [3.73, 3.961, 13.681], [9.143, 0.946, 9.09], [5.062, 9.721, 6.279], [4.737, 3.018, 6.365], [2.286, 0.317, 6.359], [1.471, 7.931, 7.628], [6.609, 5.971, 8.714], [3.157, 4.156, 8.095], [2.328, 6.426, 11.589], [6.977, 6.04, 11.922], [1.115, 8.346, 9.165], [0.81, 6.29, 12.079], [5.326, 6.929, 8.34], [5.747, 4.28, 6.557], [1.618, 6.011, 18.878], [3.699, 2.698, 7.555], [1.899, 9.125, 10.33], [4.327, 1.29, 11.271], [3.79, 0.089, 5.723], [4.452, 0.312, 12.526], [8.681, 3.822, 6.39], [6.807, 9.943, 8.709], [9.535, 10.202, 10.0], [5.847, 10.041, 12.438], [4.597, 8.189, 6.17], [6.177, 4.528, 8.108], [0.676, 4.201, 8.734], [3.462, 1.444, 9.934], [8.748, 3.639, 8.01], [8.982, 10.395, 5.502], [10.343, 3.862, 13.238], [6.837, 5.852, 10.314], [1.889, 9.407, 7.071], [8.011, 6.479, 7.994], [9.658, 2.25, 9.902], [7.511, 0.911, 8.933], [2.162, 4.116, 9.387], [4.516, 2.015, 8.774], [5.854, 5.187, 12.722], [9.978, 0.842, 7.718], [9.97, 1.032, 6.102], [5.452, 10.163, 7.818], [8.366, 7.775, 5.679], [2.345, 2.628, 10.082], [2.732, 6.909, 7.376], [0.921, 9.675, 11.653], [0.962, 0.732, 5.495], [3.268, 9.699, 12.698], [2.709, 10.452, 9.812], [1.725, 9.881, 13.146], [9.45, 2.54, 5.743], [2.49, 1.681, 7.232], [3.41, 6.408, 12.855], [7.912, 9.303, 6.02], [6.921, 9.073, 11.737], [6.694, 9.172, 10.12], [9.066, 6.73, 6.734], [4.473, 5.342, 13.549], [4.341, 6.862, 7.03], [4.889, 5.607, 6.125], [5.006, 0.717, 15.235], [9.337, 5.275, 6.052], [9.717, 3.758, 9.304], [1.349, 0.771, 13.769], [0.046, 7.358, 7.064], [2.577, 5.263, 10.456], [9.42, 4.766, 10.482], [7.828, 9.237, 7.654], [9.568, 9.402, 21.657], [1.568, 9.134, 19.051], [4.408, 4.221, 17.641], [0.181, 0.652, 21.378], [6.9, 7.652, 22.748], [5.748, 2.402, 23.187], [4.309, 2.4, 21.668], [2.94, 9.394, 23.13], [9.376, 9.569, 19.469], [0.496, 5.903, 23.193], [4.085, 5.958, 19.612], [5.749, 5.906, 23.187], [4.072, 7.597, 17.458], [1.143, 2.638, 15.451], [6.901, 4.153, 22.753], [2.939, 5.897, 23.141], [6.895, 9.289, 19.257], [0.182, 4.151, 21.381], [9.566, 2.403, 21.66], [2.869, 7.562, 19.098], [2.903, 0.651, 21.182], [5.429, 4.15, 21.372], [2.94, 2.393, 23.146], [6.428, 0.597, 17.683], [9.567, 5.903, 21.656], [9.4, 2.412, 19.469], [0.497, 2.4, 23.197], [9.728, 9.321, 15.701], [9.298, 2.338, 15.244], [4.714, 6.029, 15.068], [4.653, 2.083, 16.089], [5.183, 2.206, 17.997], [0.405, 5.977, 17.218], [1.582, 3.463, 17.942], [10.449, 9.484, 17.71], [5.43, 7.649, 21.362], [4.312, 5.898, 21.667], [2.906, 7.638, 21.182], [8.188, 2.406, 23.125], [7.97, 7.512, 18.982], [4.0, 0.505, 17.906], [4.104, 9.259, 19.565], [1.649, 7.648, 22.767], [1.647, 4.147, 22.773], [8.156, 4.152, 21.168], [1.134, 0.778, 17.819], [5.722, 5.88, 17.093], [8.156, 0.656, 21.168], [6.897, 0.653, 22.751], [9.318, 5.845, 19.61], [2.574, 0.388, 19.141], [8.188, 9.403, 23.118], [2.916, 4.332, 19.09], [3.818, 2.433, 19.542], [7.983, 0.682, 19.013], [2.904, 4.14, 21.189], [0.498, 9.4, 23.194], [4.313, 9.399, 21.659], [9.576, 4.291, 17.287], [1.649, 0.648, 22.769], [1.37, 8.55, 14.026], [0.184, 7.653, 21.373], [8.324, 4.176, 19.048], [5.749, 9.402, 23.181], [8.188, 5.906, 23.12], [1.242, 8.039, 16.646], [8.159, 7.65, 21.166], [6.928, 4.781, 16.145], [6.917, 5.683, 18.774], [5.427, 0.652, 21.366], [0.019, 2.364, 17.072], [5.393, 9.33, 17.855], [4.275, 1.154, 13.861], [6.601, 7.582, 12.219], [9.562, 7.569, 17.801], [9.608, 1.205, 12.821], [4.557, 9.716, 15.785], [8.704, 4.563, 14.876], [0.2, 2.239, 13.888], [2.049, 5.701, 16.117], [3.003, 3.705, 15.666], [9.687, 10.416, 11.674], [9.163, 0.688, 17.39], [8.378, 5.666, 12.69], [6.894, 2.681, 18.947], [0.146, 7.974, 15.18], [6.639, 7.723, 17.3], [8.533, 0.312, 14.631], [9.985, 6.368, 15.339], [6.556, 0.686, 14.98], [9.999, 5.122, 12.066], [3.201, 7.706, 15.365]]}, "run_times": ["melt and quench of 2 cells with the learned potential PET-MAD, 64 runs (164 atoms): 2,429 to 6,359 s each on 4 vCPUs (AMD EPYC, Intel Xeon).", "r²SCAN relaxation in VASP, 128 runs (164 atoms): 1,006 to 4,947 s each on 16 vCPUs (AMD EPYC, Intel Xeon).", "HSE06 single point in VASP, 4 runs (164 atoms): 1,212 to 1,855 s each on 16 vCPUs (AMD EPYC)."]}